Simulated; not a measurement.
{"formula": "Ga3O3N", "space_group": "Pm", "property": "electric field gradients and quadrupole couplings", "method": {"name": "r²SCAN", "program": "dft", "known_error": "In our tests on 74 crystals, 83 quadrupole couplings of various elements lay typically 10% from the measured ones, and within 25% four times in five, though small ones can be far off."}, "notes": ["The gradients are for atoms at rest. Vzz is the tensor's principal value of largest size. A coupling is the size of eQVzz/h, for the isotope's tabulated quadrupole moment Q (Stone, IAEA, INDC(NDS)-0833, 2021). A site's number counts its element's sites in the structure's order.", "The remaining notes are on the crystal's structure and ground state.", "The gap in r²SCAN is typically 20 to 30% too narrow, by our tests."], "caution": "The crystal's structure or ground state is in some doubt; see the notes after the results.", "values": {"sites": {"Ga1": {"Vzz_1e21_V_per_m2": -10.1, "asymmetry": 0.33, "Vzz_axis": "towards a neighbouring N", "isotope": "69Ga", "quadrupole_coupling_size_MHz": 41.7, "highest_NQR_line_MHz": 21.2}, "Ga2": {"Vzz_1e21_V_per_m2": -3.62, "asymmetry": 0.33, "Vzz_axis": "along b", "isotope": "69Ga", "quadrupole_coupling_size_MHz": 15.0, "highest_NQR_line_MHz": 7.63}, "Ga3": {"Vzz_1e21_V_per_m2": 2.67, "asymmetry": 0.29, "Vzz_axis": "towards a neighbouring O", "isotope": "69Ga", "quadrupole_coupling_size_MHz": 11.0, "highest_NQR_line_MHz": 5.59}, "Ga4": {"Vzz_1e21_V_per_m2": -7.28, "asymmetry": 0.16, "Vzz_axis": "towards a neighbouring N", "isotope": "69Ga", "quadrupole_coupling_size_MHz": 30.1, "highest_NQR_line_MHz": 15.1}, "Ga5": {"Vzz_1e21_V_per_m2": -7.65, "asymmetry": 0.13, "Vzz_axis": "at 12° to its shortest bond (to N)", "isotope": "69Ga", "quadrupole_coupling_size_MHz": 31.6, "highest_NQR_line_MHz": 15.8}, "Ga6": {"Vzz_1e21_V_per_m2": -9.11, "asymmetry": 0.04, "Vzz_axis": "towards a neighbouring N", "isotope": "69Ga", "quadrupole_coupling_size_MHz": 37.7, "highest_NQR_line_MHz": 18.8}, "Ga7": {"Vzz_1e21_V_per_m2": -13.5, "asymmetry": 0.64, "Vzz_axis": "along b", "isotope": "69Ga", "quadrupole_coupling_size_MHz": 55.8, "highest_NQR_line_MHz": 29.7}, "Ga8": {"Vzz_1e21_V_per_m2": -10.0, "asymmetry": 0.34, "Vzz_axis": "towards a neighbouring N", "isotope": "69Ga", "quadrupole_coupling_size_MHz": 41.4, "highest_NQR_line_MHz": 21.1}, "Ga9": {"Vzz_1e21_V_per_m2": -10.5, "asymmetry": 0.51, "Vzz_axis": "towards a neighbouring N", "isotope": "69Ga", "quadrupole_coupling_size_MHz": 43.2, "highest_NQR_line_MHz": 22.5}, "O1": {"Vzz_1e21_V_per_m2": -9.71, "asymmetry": 0.21, "isotope": "17O", "quadrupole_coupling_size_MHz": 6.01, "highest_NQR_line_MHz": 1.79}, "O2": {"Vzz_1e21_V_per_m2": -9.52, "asymmetry": 0.11, "isotope": "17O", "quadrupole_coupling_size_MHz": 5.89, "highest_NQR_line_MHz": 1.76}, "O3": {"Vzz_1e21_V_per_m2": -9.58, "asymmetry": 0.09, "isotope": "17O", "quadrupole_coupling_size_MHz": 5.93, "highest_NQR_line_MHz": 1.78}, "O4": {"Vzz_1e21_V_per_m2": -8.73, "asymmetry": 0.11, "isotope": "17O", "quadrupole_coupling_size_MHz": 5.4, "highest_NQR_line_MHz": 1.62}, "O5": {"Vzz_1e21_V_per_m2": -9.09, "asymmetry": 0.4, "isotope": "17O", "quadrupole_coupling_size_MHz": 5.63, "highest_NQR_line_MHz": 1.64}, "O6": {"Vzz_1e21_V_per_m2": -10.2, "asymmetry": 0.22, "isotope": "17O", "quadrupole_coupling_size_MHz": 6.34, "highest_NQR_line_MHz": 1.88}, "O7": {"Vzz_1e21_V_per_m2": -9.5, "asymmetry": 0.21, "isotope": "17O", "quadrupole_coupling_size_MHz": 5.88, "highest_NQR_line_MHz": 1.75}, "O8": {"Vzz_1e21_V_per_m2": -9.19, "asymmetry": 0.2, "isotope": "17O", "quadrupole_coupling_size_MHz": 5.69, "highest_NQR_line_MHz": 1.69}, "N1": {"Vzz_1e21_V_per_m2": -4.56, "asymmetry": 0.26, "isotope": "14N", "quadrupole_coupling_size_MHz": 2.25, "highest_NQR_line_MHz": 1.83}, "N2": {"Vzz_1e21_V_per_m2": -4.97, "asymmetry": 0.23, "isotope": "14N", "quadrupole_coupling_size_MHz": 2.46, "highest_NQR_line_MHz": 1.98}, "N3": {"Vzz_1e21_V_per_m2": -5.81, "asymmetry": 0.1, "isotope": "14N", "quadrupole_coupling_size_MHz": 2.87, "highest_NQR_line_MHz": 2.23}, "N4": {"Vzz_1e21_V_per_m2": -5.92, "asymmetry": 0.1, "isotope": "14N", "quadrupole_coupling_size_MHz": 2.93, "highest_NQR_line_MHz": 2.27}}}, "structure": {"cell": {"a": 7.997, "b": 6.341, "c": 8.132, "beta": 119.36}, "sites": [["Ga", "1a", 0, 0, 0], ["Ga", "1a", 0.0713, 0, 0.6312], ["Ga", "1a", 0.4236, 0, 0.0553], ["Ga", "1b", 0.0693, 0.5, 0.6363], ["Ga", "1b", 0.4314, 0.5, 0.0562], ["Ga", "1b", 0.9988, 0.5, 0.9994], ["Ga", "2c", 0.2279, 0.2494, 0.3845], ["Ga", "2c", 0.5892, 0.2565, 0.814], ["Ga", "2c", 0.6665, 0.2565, 0.4621], ["O", "1a", 0.1624, 0, 0.8898], ["O", "1a", 0.5358, 0, 0.899], ["O", "1a", 0.8032, 0, 0.5138], ["O", "1b", 0.1658, 0.5, 0.8978], ["O", "2c", 0.158, 0.2482, 0.5826], ["O", "2c", 0.4946, 0.2449, 0.1962], ["O", "2c", 0.4975, 0.236, 0.5561], ["O", "2c", 0.8562, 0.2468, 0.8989], ["N", "1a", 0.1446, 0, 0.2557], ["N", "1b", 0.1533, 0.5, 0.2566], ["N", "1b", 0.5368, 0.5, 0.9005], ["N", "1b", 0.8054, 0.5, 0.5147]], "relaxed_in": "r²SCAN", "starting_structure": "a calculated one from the Alexandria database"}, "ground_state": {"method": "r²SCAN", "program": "dft", "energy_above_hull_meV_per_atom": 71, "magnetic_order": "none"}, "notes_on_the_results": {"notes": ["By Löwdin's projections, Ga1's p orbital along the axis of Vzz holds 0.46 electrons, and the two across it 0.40 each on average; Ga7's p orbital along the axis of Vzz holds 0.49 electrons, and the two across it 0.41 each on average; Ga9's p orbital along the axis of Vzz holds 0.46 electrons, and the two across it 0.40 each on average. These counts move charge from anions to cations, so they compare only between sites with like neighbours, and to about 0.03 electron. In our tests an imbalance of under 0.2 electron followed the gradient poorly.", "The remaining notes are on the crystal's structure and ground state.", "Another structure of this formula, one from the Materials Project in space group R-3m, lies 22 meV per atom below the crystal."]}, "run_times": {"this_property": ["r²SCAN single point with electric field gradients (28 atoms, 120 k-points): 34 s on 16 vCPUs (Intel Xeon).", "r²SCAN single point (28 atoms, 120 k-points): 22 s on 16 vCPUs (AMD EPYC).", "Together these used 15 vCPU-minutes."]}}